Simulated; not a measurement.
{"series": "dissociative adsorption, as the crystal changes (reaction: Ga(CH₃)₃(g) → Ga(CH₃)₂* + CH₃*; face: (10-10); cover of the other sites: none; site: two bonded surface atoms)", "what_changes": "the crystal", "about": "These values are gathered from the members' own records, and the series may have further members that aren't given here. A pair of members is compared in the methods that have both. The methods disagree on it if two put it in opposite orders, each by more than any stated margin, and it's otherwise too close to tell if one is within that margin. Signs are counted likewise. A percentage is null where the mean size is within the margin. Agreement between methods doesn't show that they're right.", "quantities": [{"quantity": "the barrier from the lowest earlier minimum on the surface to the saddle, in eV", "methods_and_checks": ["Plane-wave PAW DFT on slabs in the DFT code, with no zero-point terms. A learned potential proposed the structures, r²SCAN+rVV10 converged them, and any other method is a single point on those. This sort of step missed our check against measurements. Against 3 measured activation energies of hydrides' and HCl's sticking on Si(001) and Ge(001), with zero-point terms added and the lowest of our mechanisms for each, r²SCAN+rVV10 was off by 0.33 eV on average (98% of their mean size), and too low in each. On the same structures the error was 0.26 eV (77%) in HSE06-D3(BJ), 0.21 eV (62%) in rev-vdW-DF2, 0.19 eV (57%) in RPBE. An apparent activation energy of sticking is only a rough measure of the saddle's energy from the gas. RPBE has no dispersion term, so can put a state that dispersion binds, as it does a large adsorbed molecule, far too high. The methods' agreement is therefore also counted without it."], "members": [{"member": "AlN, at two bonded surface atoms (bare Al and bare N)", "note": "A path with no barrier was found."}, {"member": "Al₀.₂₅Ga₀.₇₅N, at two bonded surface atoms (bare Ga and bare N)", "note": "A path with no barrier was found."}, {"member": "Al₀.₅Ga₀.₅N, at two bonded surface atoms (bare Ga and bare N)", "note": "A path with no barrier was found."}, {"member": "GaN, at two bonded surface atoms (bare Ga and bare N)", "note": "A path with no barrier was found."}, {"member": "InN, at two bonded surface atoms (bare In and bare N)", "r²SCAN+rVV10": 0.07, "HSE06-D3(BJ)": 0.06, "rev-vdW-DF2": 0.07, "RPBE": 0.06}, {"member": "In₀.₂₅Ga₀.₇₅N, at two bonded surface atoms (bare Ga and bare N)", "note": "Its own record lists a doubt. Its saddle is very loose, or another motion's.", "r²SCAN+rVV10": 0.06, "HSE06-D3(BJ)": 0.03, "rev-vdW-DF2": 0.07, "RPBE": 0.04, "ωB97M-V": 0.06}], "agreement": {"margin": 0.03, "all methods but RPBE": {"on_each_member's_sign": {"agree": 1, "disagree": 0, "too_close_to_tell": 1}, "on_each_pair's_order": {"agree": 0, "disagree": 0, "too_close_to_tell": 1}}, "all methods": {"on_each_member's_sign": {"agree": 1, "disagree": 0, "too_close_to_tell": 1}, "on_each_pair's_order": {"agree": 0, "disagree": 0, "too_close_to_tell": 1}}, "HSE06-D3(BJ) against r²SCAN+rVV10": {"on_each_member's_sign": {"agree": 1, "disagree": 0, "too_close_to_tell": 1}, "on_each_pair's_order": {"agree": 0, "disagree": 0, "too_close_to_tell": 1}, "mean_difference": -0.02, "mean_absolute_difference_as_percent_of_the_mean_size": 30.8, "mean_absolute_difference_in_changes_between_members_as_percent_of_their_mean_size": null}, "rev-vdW-DF2 against r²SCAN+rVV10": {"on_each_member's_sign": {"agree": 2, "disagree": 0}, "on_each_pair's_order": {"agree": 0, "disagree": 0, "too_close_to_tell": 1}, "mean_difference": 0.005, "mean_absolute_difference_as_percent_of_the_mean_size": 7.7, "mean_absolute_difference_in_changes_between_members_as_percent_of_their_mean_size": null}, "RPBE against r²SCAN+rVV10": {"on_each_member's_sign": {"agree": 2, "disagree": 0}, "on_each_pair's_order": {"agree": 0, "disagree": 0, "too_close_to_tell": 1}, "mean_difference": -0.015, "mean_absolute_difference_as_percent_of_the_mean_size": 23.1, "mean_absolute_difference_in_changes_between_members_as_percent_of_their_mean_size": null}}}, {"quantity": "the largest rise on the whole way from the reactants to the products, any desorption included, in eV", "methods_and_checks": ["Plane-wave PAW DFT on slabs in the DFT code, with no zero-point terms. A learned potential proposed the structures, r²SCAN+rVV10 converged them, and any other method is a single point on those. This sort of step missed our check against measurements. Against 3 measured activation energies of hydrides' and HCl's sticking on Si(001) and Ge(001), with zero-point terms added and the lowest of our mechanisms for each, r²SCAN+rVV10 was off by 0.33 eV on average (98% of their mean size), and too low in each. On the same structures the error was 0.26 eV (77%) in HSE06-D3(BJ), 0.21 eV (62%) in rev-vdW-DF2, 0.19 eV (57%) in RPBE. An apparent activation energy of sticking is only a rough measure of the saddle's energy from the gas. RPBE has no dispersion term, so can put a state that dispersion binds, as it does a large adsorbed molecule, far too high. The methods' agreement is therefore also counted without it."], "members": [{"member": "AlN, at two bonded surface atoms (bare Al and bare N)", "note": "No saddle was found. In its lowest product a fragment is also bonded to a further atom of the surface, and other members may have missed such a form.", "r²SCAN+rVV10": 0.0}, {"member": "Al₀.₂₅Ga₀.₇₅N, at two bonded surface atoms (bare Ga and bare N)", "note": "A path with no barrier was found. The rise from the adsorbed complex is unknown."}, {"member": "Al₀.₅Ga₀.₅N, at two bonded surface atoms (bare Ga and bare N)", "note": "A path with no barrier was found. The rise from the adsorbed complex is unknown."}, {"member": "GaN, at two bonded surface atoms (bare Ga and bare N)", "note": "A path with no barrier was found. The rise from the adsorbed complex is unknown."}, {"member": "InN, at two bonded surface atoms (bare In and bare N)", "r²SCAN+rVV10": 0.07, "HSE06-D3(BJ)": 0.06, "rev-vdW-DF2": 0.07, "RPBE": 0.06}, {"member": "In₀.₂₅Ga₀.₇₅N, at two bonded surface atoms (bare Ga and bare N)", "note": "Its own record lists a doubt. Its saddle is very loose, or another motion's.", "r²SCAN+rVV10": 0.06, "HSE06-D3(BJ)": 0.03, "rev-vdW-DF2": 0.07, "RPBE": 0.04, "ωB97M-V": 0.06}], "agreement": {"margin": 0.03, "all methods but RPBE": {"on_each_member's_sign": {"agree": 1, "disagree": 0, "too_close_to_tell": 1}, "on_each_pair's_order": {"agree": 0, "disagree": 0, "too_close_to_tell": 1}}, "all methods": {"on_each_member's_sign": {"agree": 1, "disagree": 0, "too_close_to_tell": 1}, "on_each_pair's_order": {"agree": 0, "disagree": 0, "too_close_to_tell": 1}}, "HSE06-D3(BJ) against r²SCAN+rVV10": {"on_each_member's_sign": {"agree": 1, "disagree": 0, "too_close_to_tell": 1}, "on_each_pair's_order": {"agree": 0, "disagree": 0, "too_close_to_tell": 1}, "mean_difference": -0.02, "mean_absolute_difference_as_percent_of_the_mean_size": 30.8, "mean_absolute_difference_in_changes_between_members_as_percent_of_their_mean_size": null}, "rev-vdW-DF2 against r²SCAN+rVV10": {"on_each_member's_sign": {"agree": 2, "disagree": 0}, "on_each_pair's_order": {"agree": 0, "disagree": 0, "too_close_to_tell": 1}, "mean_difference": 0.005, "mean_absolute_difference_as_percent_of_the_mean_size": 7.7, "mean_absolute_difference_in_changes_between_members_as_percent_of_their_mean_size": null}, "RPBE against r²SCAN+rVV10": {"on_each_member's_sign": {"agree": 2, "disagree": 0}, "on_each_pair's_order": {"agree": 0, "disagree": 0, "too_close_to_tell": 1}, "mean_difference": -0.015, "mean_absolute_difference_as_percent_of_the_mean_size": 23.1, "mean_absolute_difference_in_changes_between_members_as_percent_of_their_mean_size": null}}}, {"quantity": "the saddle's energy from the gas, in eV", "methods_and_checks": ["Plane-wave PAW DFT on slabs in the DFT code, with no zero-point terms. A learned potential proposed the structures, r²SCAN+rVV10 converged them, and any other method is a single point on those. This sort of step missed our check against measurements. Against 3 measured activation energies of hydrides' and HCl's sticking on Si(001) and Ge(001), with zero-point terms added and the lowest of our mechanisms for each, r²SCAN+rVV10 was off by 0.33 eV on average (98% of their mean size), and too low in each. On the same structures the error was 0.26 eV (77%) in HSE06-D3(BJ), 0.21 eV (62%) in rev-vdW-DF2, 0.19 eV (57%) in RPBE. An apparent activation energy of sticking is only a rough measure of the saddle's energy from the gas. RPBE has no dispersion term, so can put a state that dispersion binds, as it does a large adsorbed molecule, far too high. The methods' agreement is therefore also counted without it."], "members": [{"member": "AlN, at two bonded surface atoms (bare Al and bare N)", "note": "A path with no barrier was found."}, {"member": "Al₀.₂₅Ga₀.₇₅N, at two bonded surface atoms (bare Ga and bare N)", "note": "A path with no barrier was found."}, {"member": "Al₀.₅Ga₀.₅N, at two bonded surface atoms (bare Ga and bare N)", "note": "A path with no barrier was found."}, {"member": "GaN, at two bonded surface atoms (bare Ga and bare N)", "note": "A path with no barrier was found."}, {"member": "InN, at two bonded surface atoms (bare In and bare N)", "r²SCAN+rVV10": -1.86, "HSE06-D3(BJ)": -1.97, "rev-vdW-DF2": -1.45, "RPBE": -0.37}, {"member": "In₀.₂₅Ga₀.₇₅N, at two bonded surface atoms (bare Ga and bare N)", "note": "Its own record lists a doubt. Its saddle is very loose, or another motion's.", "r²SCAN+rVV10": -1.78, "HSE06-D3(BJ)": -1.9, "rev-vdW-DF2": -1.44, "RPBE": -0.36, "ωB97M-V": -1.82}], "agreement": {"margin": 0.03, "all methods but RPBE": {"on_each_member's_sign": {"agree": 2, "disagree": 0}, "on_each_pair's_order": {"agree": 0, "disagree": 0, "too_close_to_tell": 1}}, "all methods": {"on_each_member's_sign": {"agree": 2, "disagree": 0}, "on_each_pair's_order": {"agree": 0, "disagree": 0, "too_close_to_tell": 1}}, "HSE06-D3(BJ) against r²SCAN+rVV10": {"on_each_member's_sign": {"agree": 2, "disagree": 0}, "on_each_pair's_order": {"agree": 1, "disagree": 0}, "mean_difference": -0.115, "mean_absolute_difference_as_percent_of_the_mean_size": 6.3, "mean_absolute_difference_in_changes_between_members_as_percent_of_their_mean_size": 12.5}, "rev-vdW-DF2 against r²SCAN+rVV10": {"on_each_member's_sign": {"agree": 2, "disagree": 0}, "on_each_pair's_order": {"agree": 0, "disagree": 0, "too_close_to_tell": 1}, "mean_difference": 0.375, "mean_absolute_difference_as_percent_of_the_mean_size": 20.6, "mean_absolute_difference_in_changes_between_members_as_percent_of_their_mean_size": 87.5}, "RPBE against r²SCAN+rVV10": {"on_each_member's_sign": {"agree": 2, "disagree": 0}, "on_each_pair's_order": {"agree": 0, "disagree": 0, "too_close_to_tell": 1}, "mean_difference": 1.46, "mean_absolute_difference_as_percent_of_the_mean_size": 79.9, "mean_absolute_difference_in_changes_between_members_as_percent_of_their_mean_size": 87.5}}}, {"quantity": "the reaction energy, in eV", "methods_and_checks": ["Plane-wave PAW DFT on slabs in the DFT code, with no zero-point terms. A learned potential proposed the structures, r²SCAN+rVV10 converged them, and any other method is a single point on those. This sort of step missed our check against measurements. Against 3 measured activation energies of hydrides' and HCl's sticking on Si(001) and Ge(001), with zero-point terms added and the lowest of our mechanisms for each, r²SCAN+rVV10 was off by 0.33 eV on average (98% of their mean size), and too low in each. On the same structures the error was 0.26 eV (77%) in HSE06-D3(BJ), 0.21 eV (62%) in rev-vdW-DF2, 0.19 eV (57%) in RPBE. An apparent activation energy of sticking is only a rough measure of the saddle's energy from the gas. RPBE has no dispersion term, so can put a state that dispersion binds, as it does a large adsorbed molecule, far too high. The methods' agreement is therefore also counted without it."], "members": [{"member": "AlN, at two bonded surface atoms (bare Al and bare N)", "note": "In its lowest product a fragment is also bonded to a further atom of the surface, and other members may have missed such a form.", "r²SCAN+rVV10": -2.64, "HSE06-D3(BJ)": -2.87, "rev-vdW-DF2": -2.32, "RPBE": -1.22, "ωB97M-V": -2.67}, {"member": "Al₀.₂₅Ga₀.₇₅N, at two bonded surface atoms (bare Ga and bare N)", "r²SCAN+rVV10": -2.61, "HSE06-D3(BJ)": -2.75, "rev-vdW-DF2": -2.32, "RPBE": -1.21, "ωB97M-V": -2.69}, {"member": "Al₀.₅Ga₀.₅N, at two bonded surface atoms (bare Ga and bare N)", "r²SCAN+rVV10": -2.71, "HSE06-D3(BJ)": -2.87, "rev-vdW-DF2": -2.39, "RPBE": -1.29, "ωB97M-V": -2.75}, {"member": "GaN, at two bonded surface atoms (bare Ga and bare N)", "r²SCAN+rVV10": -2.57, "HSE06-D3(BJ)": -2.71, "rev-vdW-DF2": -2.28, "RPBE": -1.19, "ωB97M-V": -2.65}, {"member": "InN, at two bonded surface atoms (bare In and bare N)", "r²SCAN+rVV10": -2.57, "HSE06-D3(BJ)": -2.74, "rev-vdW-DF2": -2.26, "RPBE": -1.3}, {"member": "In₀.₂₅Ga₀.₇₅N, at two bonded surface atoms (bare Ga and bare N)", "note": "Its own record lists a doubt.", "r²SCAN+rVV10": -2.56, "HSE06-D3(BJ)": -2.68, "rev-vdW-DF2": -2.27, "RPBE": -1.26, "ωB97M-V": -2.63}], "agreement": {"margin": 0.03, "all methods but RPBE": {"on_each_member's_sign": {"agree": 6, "disagree": 0}, "on_each_pair's_order": {"agree": 8, "disagree": 0, "too_close_to_tell": 7}}, "all methods": {"on_each_member's_sign": {"agree": 6, "disagree": 0}, "on_each_pair's_order": {"agree": 2, "disagree": 4, "too_close_to_tell": 9}}, "HSE06-D3(BJ) against r²SCAN+rVV10": {"on_each_member's_sign": {"agree": 6, "disagree": 0}, "on_each_pair's_order": {"agree": 9, "disagree": 0, "too_close_to_tell": 6}, "mean_difference": -0.16, "mean_absolute_difference_as_percent_of_the_mean_size": 6.1, "mean_absolute_difference_in_changes_between_members_as_percent_of_their_mean_size": 66.0}, "rev-vdW-DF2 against r²SCAN+rVV10": {"on_each_member's_sign": {"agree": 6, "disagree": 0}, "on_each_pair's_order": {"agree": 11, "disagree": 0, "too_close_to_tell": 4}, "mean_difference": 0.303, "mean_absolute_difference_as_percent_of_the_mean_size": 11.6, "mean_absolute_difference_in_changes_between_members_as_percent_of_their_mean_size": 26.0}, "ωB97M-V against r²SCAN+rVV10": {"on_each_member's_sign": {"agree": 5, "disagree": 0}, "on_each_pair's_order": {"agree": 7, "disagree": 0, "too_close_to_tell": 3}, "mean_difference": -0.06, "mean_absolute_difference_as_percent_of_the_mean_size": 2.3, "mean_absolute_difference_in_changes_between_members_as_percent_of_their_mean_size": 37.8}, "RPBE against r²SCAN+rVV10": {"on_each_member's_sign": {"agree": 6, "disagree": 0}, "on_each_pair's_order": {"agree": 3, "disagree": 4, "too_close_to_tell": 8}, "mean_difference": 1.36, "mean_absolute_difference_as_percent_of_the_mean_size": 52.3, "mean_absolute_difference_in_changes_between_members_as_percent_of_their_mean_size": 113.0}}}, {"quantity": "the adsorption energy, in eV", "methods_and_checks": ["Plane-wave PAW DFT on slabs in the DFT code, with no zero-point terms. A learned potential proposed the structures, r²SCAN+rVV10 converged them, and any other method is a single point on those. This sort of step missed our check against measurements. Against 3 measured activation energies of hydrides' and HCl's sticking on Si(001) and Ge(001), with zero-point terms added and the lowest of our mechanisms for each, r²SCAN+rVV10 was off by 0.33 eV on average (98% of their mean size), and too low in each. On the same structures the error was 0.26 eV (77%) in HSE06-D3(BJ), 0.21 eV (62%) in rev-vdW-DF2, 0.19 eV (57%) in RPBE. An apparent activation energy of sticking is only a rough measure of the saddle's energy from the gas. RPBE has no dispersion term, so can put a state that dispersion binds, as it does a large adsorbed molecule, far too high. The methods' agreement is therefore also counted without it."], "members": [{"member": "Al₀.₂₅Ga₀.₇₅N, at two bonded surface atoms (bare Ga and bare N)", "r²SCAN+rVV10": -1.78, "HSE06-D3(BJ)": -1.93, "rev-vdW-DF2": -1.47, "RPBE": -0.28, "ωB97M-V": -1.84}, {"member": "Al₀.₅Ga₀.₅N, at two bonded surface atoms (bare Ga and bare N)", "r²SCAN+rVV10": -2.0, "HSE06-D3(BJ)": -2.19, "rev-vdW-DF2": -1.67, "RPBE": -0.47, "ωB97M-V": -2.04}, {"member": "GaN, at two bonded surface atoms (bare Ga and bare N)", "r²SCAN+rVV10": -1.67, "HSE06-D3(BJ)": -1.79, "rev-vdW-DF2": -1.35, "RPBE": -0.15, "ωB97M-V": -1.75}, {"member": "InN, at two bonded surface atoms (bare In and bare N)", "r²SCAN+rVV10": -1.93, "HSE06-D3(BJ)": -2.03, "rev-vdW-DF2": -1.52, "RPBE": -0.43}, {"member": "In₀.₂₅Ga₀.₇₅N, at two bonded surface atoms (bare Ga and bare N)", "note": "Its own record lists a doubt.", "r²SCAN+rVV10": -1.84, "HSE06-D3(BJ)": -1.93, "rev-vdW-DF2": -1.51, "RPBE": -0.4, "ωB97M-V": -1.88}], "agreement": {"margin": 0.03, "all methods but RPBE": {"on_each_member's_sign": {"agree": 5, "disagree": 0}, "on_each_pair's_order": {"agree": 8, "disagree": 0, "too_close_to_tell": 2}}, "all methods": {"on_each_member's_sign": {"agree": 5, "disagree": 0}, "on_each_pair's_order": {"agree": 8, "disagree": 0, "too_close_to_tell": 2}}, "HSE06-D3(BJ) against r²SCAN+rVV10": {"on_each_member's_sign": {"agree": 5, "disagree": 0}, "on_each_pair's_order": {"agree": 9, "disagree": 0, "too_close_to_tell": 1}, "mean_difference": -0.13, "mean_absolute_difference_as_percent_of_the_mean_size": 7.0, "mean_absolute_difference_in_changes_between_members_as_percent_of_their_mean_size": 30.9}, "rev-vdW-DF2 against r²SCAN+rVV10": {"on_each_member's_sign": {"agree": 5, "disagree": 0}, "on_each_pair's_order": {"agree": 9, "disagree": 0, "too_close_to_tell": 1}, "mean_difference": 0.34, "mean_absolute_difference_as_percent_of_the_mean_size": 18.4, "mean_absolute_difference_in_changes_between_members_as_percent_of_their_mean_size": 25.9}, "ωB97M-V against r²SCAN+rVV10": {"on_each_member's_sign": {"agree": 4, "disagree": 0}, "on_each_pair's_order": {"agree": 6, "disagree": 0}, "mean_difference": -0.055, "mean_absolute_difference_as_percent_of_the_mean_size": 3.0, "mean_absolute_difference_in_changes_between_members_as_percent_of_their_mean_size": 13.3}, "RPBE against r²SCAN+rVV10": {"on_each_member's_sign": {"agree": 5, "disagree": 0}, "on_each_pair's_order": {"agree": 9, "disagree": 0, "too_close_to_tell": 1}, "mean_difference": 1.5, "mean_absolute_difference_as_percent_of_the_mean_size": 81.2, "mean_absolute_difference_in_changes_between_members_as_percent_of_their_mean_size": 24.7}}}]}